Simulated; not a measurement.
{"formula": "YPt3Si", "space_group": "P4mm", "property": "relaxed structure and formation energy", "method": {"name": "r²SCAN", "program": "our DFT code", "known_error": "On alloys and other crystals with few anions or none in our tests, it missed measured formation enthalpies by 0.05 eV per atom and volumes by 1.5% on average. Its competing phases and elements may have used any of our builds. Put on one zero, their energies agreed within 0.13 meV per atom in nine of ten, but about one magnetic run in fifty ended in another state."}, "notes": ["A learned potential took the relaxation's first steps, and DFT finished it. No distortion of lower symmetry was looked for, except any that an order of spins or orbitals brings, so the crystal may be unstable against one.", "The values with spin–orbit coupling rest on a further run, with no atom moved. All the others leave it out. In our tests on six compounds, our DFT code and VASP differed by 0.01 eV per atom on average in the coupling's effect on the formation energy.", "The hull is built from a list of measured and predicted phases of these elements, in the same method. Most of those were relaxed by a learned potential and then loosely by DFT, which in a few left the potential's cell as it was.", "In our tests the cohesive energies of 22 transition metals missed by 0.4 eV per atom on average, and a compound carries its elements' errors in proportion.", "The states at the Fermi level are averaged over about 0.1 eV.", "A label such as Pt1 counts that element's sites, in the structure's order.", "The formation energy is relative to hcp Y (ferromagnetic in r²SCAN, unlike the real metal; the moments lower that metal by about 40 meV per Y atom), fcc Pt and diamond Si.", "Our list of phases has no other structure of this formula, so none was compared."], "values": {"formation_energy_eV_per_atom": -1.163, "energy_above_hull_meV_per_atom": 0, "cohesive_energy_eV_per_atom": 6.33, "band_gap_eV": 0.0, "states_at_fermi_level_per_eV_per_atom": 0.46, "unenhanced_sommerfeld_coefficient_mJ_per_K2_per_mol_of_atoms": 1.08, "density_g_per_cm3": 13.2, "volume_Å3_per_atom": 17.67, "magnetic_order": "none", "formation_energy_with_spin_orbit_eV_per_atom": -1.132, "band_gap_with_spin_orbit_eV": 0.0, "states_at_fermi_level_with_spin_orbit_per_eV_per_atom": 0.46, "dimensions_of_bonding": 3, "is_polar": true, "nearest_neighbours_Å": {"Pt–Si": 2.26, "Y–Pt": 2.96}, "neighbours": {"Y": "12 Pt (4 at 2.96, 4 at 3.36 and 4 at 3.42 Å) and 4 Si at 3.18 Å", "Pt1": "1 Si at 2.26 Å, 4 Pt at 2.79 Å and 4 Y at 2.96 Å", "Pt2": "2 Si at 2.38 Å (115° apart), 6 Pt (2 at 2.79 and 4 at 2.84 Å) and 4 Y (2 at 3.36 and 2 at 3.42 Å)", "Si": "5 Pt (1 at 2.26 and 4 at 2.38 Å) and 4 Y at 3.18 Å"}, "lowest_mixture_of_other_formulas": [{"formula": "Y2Pt6Si", "space_group": "R-3m", "share_of_atoms": 0.514, "formation_energy_eV_per_atom": -1.175, "structure_is_by_analogy": true}, {"formula": "Y2Pt7Si4", "space_group": "Pnma", "share_of_atoms": 0.371, "formation_energy_eV_per_atom": -1.094, "structure_is_by_analogy": true}, {"formula": "YPt2Si", "space_group": "Pnma", "share_of_atoms": 0.114, "formation_energy_eV_per_atom": -1.244, "structure_is_from": "the Materials Project"}], "energy_above_that_mixture_meV_per_atom": -10}, "structure": {"cell": {"a": 4.02, "c": 5.466}, "sites": [["Y", "1a", 0, 0, 0], ["Pt", "1b", 0.5, 0.5, 0.153], ["Pt", "2c", 0.5, 0, 0.5071], ["Si", "1b", 0.5, 0.5, 0.7401]], "relaxed_in": "r²SCAN", "before_relaxation": {"source": "a calculated one, made by putting other elements into a structure from the Materials Project or the Crystallography Open Database and relaxing it with the learned potential PET-OMat", "space_group": "P4mm", "cell": {"a": 4.038, "c": 5.521}, "sites": [["Y", "1a", 0, 0, 0], ["Pt", "1b", 0.5, 0.5, 0.1412], ["Pt", "2c", 0.5, 0, 0.4959], ["Si", "1b", 0.5, 0.5, 0.729]]}}, "notes_on_the_results": {"notes": ["The relaxed crystal is itself among the listed phases, one built by analogy with a form of SmPt₃Si.", "No lower state came from starting with parallel spins."]}, "run_times": {"relaxation_and_ground_state": ["The learned potential PET-MAD, first guess at the structure, which DFT may not use (5 atoms): 10 s on 4 vCPUs (AMD EPYC).", "Our DFT code, r²SCAN single point, 5 runs (5 atoms): from 6 s (360 k-points, spin-polarised, light settings) to 11 s (972 k-points) on 4 vCPUs, summing to 42 s.", "Our DFT code, r²SCAN relaxation (5 atoms, 567 k-points, 6 steps): 18 s on 4 vCPUs (AMD EPYC).", "Our DFT code, r²SCAN single point with band energies (5 atoms, 490 k-points, bands at 224 k-points): 13 s on 4 vCPUs (AMD EPYC).", "Our DFT code, r²SCAN single point with density of states (5 atoms, 216 k-points, 1,728-point k-mesh for the density of states): 16 s on 4 vCPUs (AMD EPYC).", "Our DFT code, r²SCAN+SOC single point with density of states (5 atoms, 216 k-points, 1,728-point k-mesh for the density of states): 16 s on 16 vCPUs (AMD EPYC).", "Together these used 11 vCPU-minutes."]}}